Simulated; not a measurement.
{"formula": "Mg3RuPt12", "space_group": "P4/mmm", "property": "relaxed structure and formation energy", "method": {"name": "r²SCAN", "program": "our DFT code", "known_error": "On alloys and other crystals with few anions or none in our tests, it missed measured formation enthalpies by 0.05 eV per atom and volumes by 1.5% on average. Its competing phases and elements may have used any of our builds. Put on one zero, their energies agreed within 0.13 meV per atom in nine of ten, but about one magnetic run in fifty ended in another state."}, "notes": ["A learned potential took the relaxation's first steps, and DFT finished it. No distortion of lower symmetry was looked for, except any that an order of spins or orbitals brings, so the crystal may be unstable against one.", "The values with spin–orbit coupling rest on a further run, with no atom moved and the spins started along c. All the others leave it out. In our tests on six compounds, our DFT code and VASP differed by 0.01 eV per atom on average in the coupling's effect on the formation energy.", "The hull is built from a list of measured and predicted phases of these elements, in the same method. Most of those were relaxed by a learned potential and then loosely by DFT, which in a few left the potential's cell as it was.", "In our tests the cohesive energies of 22 transition metals missed by 0.4 eV per atom on average, and a compound carries its elements' errors in proportion.", "The states at the Fermi level are averaged over about 0.1 eV.", "A label such as Mg1 counts that element's sites, in the structure's order.", "The formation energy is relative to hcp Mg, hcp Ru and fcc Pt.", "Our list of phases has no other structure of this formula, so none was compared.", "The magnetic orders were compared without spin–orbit coupling, which is strong on Ru, and can change which is lowest.", "r²SCAN can give a metal moments that are too large, or that the real one lacks, and can choose the wrong order."], "caution": "Some of these results are doubtful; see the notes after them.", "values": {"formation_energy_eV_per_atom": -0.47, "energy_above_hull_meV_per_atom": 13, "cohesive_energy_eV_per_atom": 5.44, "band_gap_eV": 0.0, "states_at_fermi_level_per_eV_per_atom": 0.8, "unenhanced_sommerfeld_coefficient_mJ_per_K2_per_mol_of_atoms": 1.87, "density_g_per_cm3": 17.24, "volume_Å3_per_atom": 15.14, "magnetic_order": "antiferromagnetic", "kind_of_order_is_decided_in_this_method": false, "net_moment_μB_per_formula_unit": 0.0, "formation_energy_with_spin_orbit_eV_per_atom": -0.445, "band_gap_with_spin_orbit_eV": 0.0, "states_at_fermi_level_with_spin_orbit_per_eV_per_atom": 0.84, "dimensions_of_bonding": 3, "is_polar": false, "nearest_neighbours_Å": {"Mg–Pt": 2.76, "Pt–Pt": 2.77, "Ru–Pt": 2.77}, "neighbours": {"Mg1 and Mg2": "12 Pt at 2.76 to 2.81 Å [cuboctahedron]", "Ru": "12 Pt at 2.77 Å [cuboctahedron]", "Pt1, Pt3 and Pt4": "4 Mg at 2.76 to 2.78 Å and 8 Pt at 2.77 to 2.79 Å [cuboctahedron]", "Pt2": "8 Pt at 2.77 Å and 4 Ru at 2.77 Å [cuboctahedron]", "Pt5": "2 Ru at 2.77 Å, 8 Pt (6 at 2.77 and 2 at 2.79 Å) and 2 Mg at 2.81 Å [cuboctahedron]"}, "shortest_distances_of_other_pairs_Å": {"Mg–Mg": 3.91, "Ru–Ru": 3.92, "Mg–Ru": 3.97}, "lowest_mixture_of_other_formulas": [{"formula": "MgPt3", "space_group": "Pm-3m", "share_of_atoms": 0.625, "formation_energy_eV_per_atom": -0.625, "structure_is_from": "the Materials Project"}, {"formula": "MgPt7", "space_group": "Fm-3m", "share_of_atoms": 0.25, "formation_energy_eV_per_atom": -0.348, "structure_is_from": "the Materials Project"}, {"formula": "RuPt", "space_group": "P4/nmm", "share_of_atoms": 0.125, "formation_energy_eV_per_atom": -0.037, "structure_is_from": "Alexandria"}], "energy_above_that_mixture_meV_per_atom": 13}, "structure": {"cell": {"a": 3.92, "c": 15.762}, "sites": [["Mg", "1a", 0, 0, 0], ["Mg", "2g", 0, 0, 0.2482], ["Ru", "1b", 0, 0, 0.5], ["Pt", "1c", 0.5, 0.5, 0], ["Pt", "1d", 0.5, 0.5, 0.5], ["Pt", "2h", 0.5, 0.5, 0.2502], ["Pt", "4i", 0, 0.5, 0.1247], ["Pt", "4i", 0, 0.5, 0.3758]], "relaxed_in": "r²SCAN", "before_relaxation": {"source": "a calculated one from the Alexandria database", "space_group": "P4/mmm", "cell": {"a": 3.942, "c": 15.913}, "sites": [["Mg", "1a", 0, 0, 0], ["Mg", "2g", 0, 0, 0.2484], ["Ru", "1b", 0, 0, 0.5], ["Pt", "1c", 0.5, 0.5, 0], ["Pt", "1d", 0.5, 0.5, 0.5], ["Pt", "2h", 0.5, 0.5, 0.2506], ["Pt", "4i", 0, 0.5, 0.1248], ["Pt", "4i", 0, 0.5, 0.3774]]}}, "notes_on_the_results": {"notes": ["The magnetic order is undecided, since the lowest states are too close to rank with confidence."]}, "run_times": {"relaxation_and_ground_state": ["The learned potential PET-MAD, first guess at the structure, which DFT may not use (16 atoms): 11 s on 4 vCPUs (AMD EPYC).", "Our DFT code, r²SCAN single point, 5 runs (16 atoms): from 11 s (196 k-points, light settings) to 35 s (200 k-points, spin-polarised, light settings) on 4 vCPUs (Intel Xeon), summing to 2.0 min.", "Our DFT code, r²SCAN single point, 10 runs (spin-polarised): from 14 s (32 atoms, 100 k-points, light settings) to 2.6 min (32 atoms, 576 k-points) on 16 vCPUs, summing to 8.6 min.", "Our DFT code, r²SCAN relaxation (16 atoms, 196 k-points, spin-polarised, 4 steps): 10 s on 16 vCPUs (AMD EPYC).", "Our DFT code, r²SCAN single point with band energies (32 atoms, 576 k-points, bands at 77 k-points, spin-polarised): 3.8 min on 16 vCPUs (Intel Xeon).", "Our DFT code, r²SCAN single point with density of states (32 atoms, 64 k-points, 512-point k-mesh for the density of states, spin-polarised): 89 s on 16 vCPUs (Intel Xeon).", "Our DFT code, r²SCAN+SOC single point with density of states (32 atoms, 64 k-points, 512-point k-mesh for the density of states): 5.5 min on 16 vCPUs (Intel Xeon).", "Together these used 5.4 vCPU-hours."]}}